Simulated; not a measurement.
{"material": "amorphous Co₇₆B₂₄", "nominal_atomic_percent": {"B": 24.0, "Co": 76.0}, "how_its_cells_were_made": "The learned potential PET-OMat-S 1.0 cooled 4 melts of about 100 atoms (starting temperature 2500 to 2600 K) at 69 to 73 K/ps, with its pressure corrected to DFT's, to 45% of their starting temperature, and then to 300 K in a few ps. VASP, in r²SCAN at one k-point, with collinear spin from a ferromagnetic start, then relaxed each glass's atoms and volume at 0 K. So fast a quench leaves more disorder than a real glass has, and the composition may really crystallise or unmix.", "cell": "Number 3 of 4. One cell's values scatter about the glass's.", "atoms_in_the_cell": {"B": 24, "Co": 76}, "structure": {"method": "A learned potential's quench, relaxed in r²SCAN by VASP.", "cubic_cell_side_angstrom": 9.814, "positions_angstrom": {"B": [[6.55, 4.5, 9.33], [2.78, 0.79, 4.69], [8.62, 0.28, 8.94], [2.29, 3.4, 2.9], [9.28, 6.26, 8.22], [4.09, 8.94, 9.35], [1.58, 1.95, 1.79], [7.54, 8.74, 4.01], [3.84, 7.56, 4.6], [6.34, 7.26, 7.72], [2.08, 1.11, 8.52], [1.56, 5.95, 5.68], [0.3, 3.26, 5.34], [0.7, 8.3, 3.86], [0.79, 6.19, 2.51], [8.93, 2.83, 6.69], [6.48, 2.89, 4.15], [2.92, 2.77, 8.34], [5.07, 7.77, 1.8], [1.64, 6.22, 0.87], [5.61, 1.54, 0.39], [9.49, 2.54, 1.22], [4.27, 5.27, 6.67], [4.16, 4.27, 1.32]], "Co": [[3.27, 8.78, 2.98], [1.12, 2.69, 7.29], [3.32, 7.48, 0.67], [0.99, 4.75, 4.08], [2.39, 0.18, 0.62], [2.09, 6.93, 4.01], [8.87, 7.96, 2.73], [2.92, 1.15, 6.67], [4.58, 3.87, 8.94], [2.45, 2.91, 4.95], [2.99, 7.1, 6.42], [7.45, 6.3, 9.15], [0.61, 8.49, 9.34], [4.32, 9.33, 5.41], [8.31, 8.35, 7.84], [8.26, 4.18, 0.6], [9.07, 2.26, 8.78], [1.41, 2.49, 9.74], [4.21, 1.08, 8.76], [1.26, 8.09, 1.82], [8.74, 5.36, 2.73], [7.18, 6.66, 4.27], [5.72, 4.67, 5.03], [2.46, 4.66, 7.27], [7.92, 2.92, 2.67], [6.5, 4.76, 2.83], [6.83, 8.64, 6.0], [8.26, 4.41, 4.85], [4.19, 6.46, 8.37], [8.15, 4.28, 7.91], [6.55, 2.52, 8.58], [2.55, 8.87, 8.03], [9.53, 6.66, 4.73], [5.2, 5.76, 0.68], [1.65, 6.51, 8.6], [5.8, 7.91, 9.73], [5.97, 3.39, 1.07], [4.9, 8.65, 7.56], [7.7, 1.48, 0.8], [8.59, 0.6, 3.0], [4.7, 6.29, 3.19], [4.65, 9.75, 1.27], [2.78, 5.34, 2.34], [6.64, 0.68, 4.65], [4.37, 3.6, 3.19], [5.61, 0.96, 6.86], [0.15, 4.94, 6.54], [3.37, 5.09, 4.92], [0.46, 7.5, 6.82], [7.02, 6.81, 1.77], [3.66, 2.4, 0.89], [0.37, 2.58, 3.31], [0.77, 1.25, 5.36], [6.76, 2.94, 6.24], [6.83, 9.27, 1.99], [1.84, 8.95, 5.44], [2.65, 4.68, 9.81], [5.57, 8.42, 3.69], [3.25, 1.42, 2.91], [8.0, 0.89, 6.98], [6.53, 0.12, 8.97], [0.07, 0.5, 0.98], [8.24, 8.49, 0.39], [0.41, 4.5, 8.99], [4.35, 3.2, 6.7], [0.78, 4.23, 1.57], [7.89, 6.39, 6.54], [9.46, 6.4, 0.63], [5.77, 1.56, 2.59], [8.47, 2.02, 4.86], [4.69, 1.89, 4.83], [5.32, 6.86, 5.87], [1.2, 0.28, 3.19], [9.14, 9.15, 5.2], [6.06, 5.05, 7.42], [0.46, 0.19, 7.49]]}}, "density": {"method": "The volume that VASP's r²SCAN gave after the learned potential's quench.", "known_error": "Against 31 measured amorphous metals it was 3% high on average, and its root-mean-square error in a change was 9%.", "g_per_cm3": 8.32}}